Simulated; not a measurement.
{"step": "CH3CH2CH2CH3* → CH3CH2CH2CH2* + H*", "face": "RhAl(110)", "about": "Part of a network of reactions for the thermal atomic layer deposition of RhAl on itself. The slab was cut from the crystal at rev-vdW-DF2's lattice (a = 2.990 Å), and is 6.4 Å thick, with its lowest 50% of atoms held and Al and Rh outermost. In rev-vdW-DF2 it had the lowest surface energy of 8 endings of 5 low-index faces that aren't polar, each in its smallest cell, at chemical potentials midway between those of the film's equilibria with its two neighbouring solids. In rev-vdW-DF2's tests of this slab with Cl, CO and an adatom, a finer k-mesh than the energies' moved an energy of adsorption by up to 0.04 eV (2.3%), a wider cell (where the site was the same) by 0.009 eV (0.5%), and more held layers by 0.06 eV (3.7%), where the percentages are of those energies' mean size.", "method": "Plane-wave PAW DFT in our DFT code. rev-vdW-DF2 made the structures and vibrations, from starts that learned potentials proposed, and r²SCAN+rVV10, optB88-vdW and RPBE are single points on those structures. optB88-vdW is close kin to rev-vdW-DF2, so their agreement shows little, and RPBE has no dispersion, so it binds large fragments too weakly. A star marks what is adsorbed. Each fragment is alone in its cell on a clean face, where a film that grows is crowded and rough. Energies are electronic, with no zero-point energy unless they say so. The slab is Al32Rh32, with its lowest 32 atoms held, in a cell of 1.01 nm² by 25 Å, with a dipole correction. Its k-mesh is 2×2 shifted for structures and 3×3 for energies, which are extrapolated from a Gaussian smearing of 0.2 eV. Each energy had a search for lower electronic states. rev-vdW-DF2's also tested for a magnet, and the other methods have spin only where it found one. Wavenumbers are with the slab held still, so by the reduced mass the stretch of a bond to one of its atoms is too low, by up to about half where that atom is much the lighter. Reactants and products are each at their lowest found, and apart, from runs that aren't among those timed here. Free molecules and solids were relaxed in rev-vdW-DF2 too, in cells and meshes of their own, and each method has one cutoff for them and the slab. Atoms count as bonded within 1.22 times the sum of their covalent radii plus 0.1 Å, and hollows of different stacking aren't told apart.", "search": "The learned potential PET-MAD began 18 scans and 40 guesses with the bonds half made, and refined the lowest, which it also tried at 24 other places. Another learned potential climbed from 32 copies of the lowest tops. DFT tried 3 of the lowest paths, and a lower one may exist. Moves between sites and conformers are taken to be faster than the step. One calculator jumped between all these structures, which is the likely cause of any warning on its trajectory's energy.", "known_errors": ["Against 15 barriers of small molecules on Ru, Rh, Ir and NiAl, derived from measurements (three are those of functionals that match molecular beams, one of them RPBE), the mean absolute error was 0.41 eV (46% of the mean size) in rev-vdW-DF2, 0.50 (55%) in r²SCAN+rVV10, 0.35 (39%) in optB88-vdW and 0.16 (18%) in RPBE. On average rev-vdW-DF2 put the 7 from the gas 0.56 eV (77%) too low, the 5 splittings on the surface 0.29 eV (31%) too low and the 3 recombinations 0.28 eV (22%) too high. In rev-vdW-DF2, 29 differences between them of over 0.2 eV (0.87 on average) were 58% off, and 86% had the right sign. So rev-vdW-DF2 missed our pass mark (0.2 eV and 25%, with differences under 50% off and 85% right in sign). RPBE met it. Trends between faces are barely tested. No measured case had a halogen, a precursor or a large ligand, or was on Mo or a silicide.", "A random 162 steps were searched again on PET-MAD alone, about three times as hard and from another seed. In rev-vdW-DF2 its top was over 0.1 eV lower (about 14% of a typical barrier) in 24, and that much higher in 11. Only 10 of the lower ones were converged saddles that lead to the products, and those were at most 0.5 eV lower.", "As a test of the program alone, VASP made r²SCAN+rVV10 single points on the same structures for 1099 steps of smaller fragments without spin. Its barriers differed from our DFT code's by a mean 0.004 eV (0.6% of their mean size), and by at most 0.03."], "outcome": "The top is a saddle that was converged on DFT's forces, with a negative curvature along its mode. DFT relaxations from its two sides gave the structures before and after it. Those could stop at 0.05 eV/Å, so either may be a shelf and no true minimum.", "top_above_the_reactants_eV": {"rev-vdW-DF2": 0.86, "r²SCAN+rVV10": 0.87, "optB88-vdW": 0.97, "RPBE": 1.01, "range": "0.15 eV, 16% of their mean size (0.11 eV without RPBE)"}, "top_above_the_free_molecule_eV": {"rev-vdW-DF2": 0.36, "r²SCAN+rVV10": 0.26, "optB88-vdW": 0.41, "RPBE": 1.3, "range": "1.04 eV, 179% of their mean size (0.15 eV without RPBE)", "signs": "agree"}, "reaction_energy_eV": {"rev-vdW-DF2": 0.29, "r²SCAN+rVV10": 0.27, "optB88-vdW": 0.38, "RPBE": 0.52, "range": "0.25 eV, 68% of their mean size (0.11 eV without RPBE)", "signs": "agree"}, "rates": {"about": "By transition-state theory, at kT/h over the highest in free energy of the top and the two sides, with no tunnelling, diffusion or count of equivalent paths. Where two fragments meet, a constant is per site, and is to be multiplied by both coverages. The adsorbate's atoms vibrate harmonically on a rigid slab, with imaginary modes and those under 50 cm⁻¹ raised to that, which understates the entropy of what is loosely bound.", "°C": [200, 300, 400], "forward": {"rev-vdW-DF2_zero_point_change_to_the_top_eV": -0.12, "rev-vdW-DF2_prefactor_over_the_top_at_300_°C_per_s": "1.6e+12", "log10_rate_constant_per_s": {"rev-vdW-DF2": [4.4, 5.8, 6.8], "r²SCAN+rVV10": [4.3, 5.7, 6.7], "optB88-vdW": [3.2, 4.8, 6.0], "RPBE": [2.8, 4.4, 5.6], "range": [1.6, 1.4, 1.2], "range_without_RPBE": [1.2, 1.0, 0.8]}}, "backward": {"rev-vdW-DF2_zero_point_change_to_the_top_eV": 0.01, "rev-vdW-DF2_prefactor_over_the_top_at_300_°C_per_s": "1.2e+13", "log10_rate_constant_per_s": {"rev-vdW-DF2": [6.8, 8.0, 8.8], "r²SCAN+rVV10": [6.5, 7.7, 8.5], "optB88-vdW": [6.7, 7.8, 8.6], "RPBE": [7.7, 8.7, 9.4], "range": [1.2, 1.0, 0.9], "range_without_RPBE": [0.3, 0.3, 0.3]}}, "from_the_gas": {"about": "Of an ideal gas that is trapped at every collision, and then either leaves or takes this step, on 15 sites a nm².", "collisions_per_site_and_s_at_10_Pa": [11000.0, 9600.0, 8900.0], "log10_chance_per_collision": {"rev-vdW-DF2": [-6.3, -5.8, -5.3], "r²SCAN+rVV10": [-5.3, -4.9, -4.6], "optB88-vdW": [-6.8, -6.2, -5.7], "RPBE": [-16.3, -14.0, -12.3], "range": [11.0, 9.1, 7.7], "range_without_RPBE": [1.5, 1.3, 1.1]}}}, "in_rev-vdW-DF2": {"apart": {"CH3CH2CH2CH3*": "no bond to the slab", "CH3CH2CH2CH2*": "C to 1 Rh; H to 1 Rh", "H*": "H to 1 Al and 2 Rh"}, "along_the_path": {"before": {"eV_against_the_top_on_the_structures_mesh": -0.88, "parting_C11–H14_Å": 1.12, "bonded": "no bond to the slab"}, "top": {"eV_against_the_top_on_the_structures_mesh": 0.0, "parting_C11–H14_Å": 1.67, "bonded": "C to 1 Rh; H to 1 Rh"}, "after": {"eV_against_the_top_on_the_structures_mesh": -0.29, "parting_C11–H14_Å": 2.49, "bonded": "C to 1 Rh; H to 1 Al and 2 Rh"}}, "at_the_top": {"bonds_to_the_slab_Å": {"C11–Rh(s)": [2.33], "H14–Rh(s)": [1.67]}, "own_bonds_Å": {"C1–C5": 1.52, "C5–C8": 1.52, "C8–C11": 1.52}, "bader_charge_e": -0.15, "bader_charges_e": {"C1": 0.03, "C5": 0.04, "C8": 0.04, "C11": -0.14}, "work_function_eV": {"clean": 5.05, "with_it": 4.45}, "d_band_centre_of_the_bonded_atoms_when_clean_eV": -1.61, "largest_move_of_a_slab_atom_Å": 0.18, "wavenumbers_cm-1": "877i 27 51 84 99 134 199 244 265 336 419 493 685 726 839 858 983 996 1014 1053 1110 1157 1212 1257 1273 1333 1364 1387 1411 1417 1445 1448 1689 2667 2870 2894 2931 2938 2970 2990 3008 3035", "structure_Å": "C1 0.00 0.00 3.88; H2 0.36 1.04 3.94; H3 0.74 -0.59 3.31; H4 -0.03 -0.41 4.90; C5 -1.37 -0.07 3.21; H6 -1.28 0.38 2.19; H7 -2.10 0.57 3.74; C8 -1.91 -1.49 3.09; H9 -1.14 -2.15 2.65; H10 -2.08 -1.89 4.11; C11 -3.22 -1.63 2.32; H12 -3.98 -0.91 2.67; H13 -3.64 -2.64 2.40; H14 -2.74 -0.61 1.08; Rh(s) -3.23 -1.77 -0.01"}}, "notes": ["In RPBE the reactant lies above the free molecule at this structure, so that method's rates here mean little.", "No barrier was sought between the gas and its adsorbed state."], "run_times": ["a search for a fragment's poses with the learned potential PET-MAD (78 atoms): 375 s on 16 vCPUs (AMD EPYC).", "a search for a step's saddles with the learned potential PET-MAD (78 atoms): 553 s on 16 vCPUs (AMD EPYC).", "rev-vdW-DF2 search for a saddle and its ends in our DFT code, with the learned potential PET-MAD choosing the steps (78 atoms): 433 s on 16 vCPUs (AMD EPYC).", "rev-vdW-DF2 relaxation of a slab in our DFT code (64 atoms): 21 s on 16 vCPUs (AMD EPYC).", "rev-vdW-DF2 single point on a slab in our DFT code, with a search for lower electronic states, 3 runs (64 to 78 atoms): 12 to 329 s each on 16 vCPUs (AMD EPYC, Intel Xeon).", "r²SCAN+rVV10 single point on a slab in our DFT code, with a search for lower electronic states, 2 runs (64 to 78 atoms): 72 to 98 s each on 16 vCPUs (AMD EPYC).", "optB88-vdW single point on a slab in our DFT code, with a search for lower electronic states, 2 runs (64 to 78 atoms): 21 to 31 s each on 16 vCPUs (AMD EPYC).", "RPBE single point on a slab in our DFT code, with a search for lower electronic states, 2 runs (64 to 78 atoms): 18 to 25 s each on 16 vCPUs (AMD EPYC).", "searches for saddles and their ends with a learned potential, and not DFT (78 atoms): 17 s on one shared H100.", "rev-vdW-DF2 force constants of an adsorbate by finite differences in our DFT code, 3 runs (78 atoms): 321 to 815 s each on 16 vCPUs (AMD EPYC, Intel Xeon)."]}